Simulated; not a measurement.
{"property": "core-level binding energies and their shifts (XPS)", "surface": "Si(100)-(2×1), with one H on each dimer atom", "species": "What this step leaves on the surface.", "step": "Ligand exchange on a hydrogen-ended face, on Si(100)-(2×1), with one H on each dimer atom: AlEt₃ monomer binds at Si–H and loses Et as C₂H₆", "equation": "Si–H* + AlEt₃ → Si–AlEt₂* + C₂H₆", "notation": "A star marks what is bound to the surface. Et is ethyl. AlEt₃ arrives as a monomer. Such compounds can form dimers or chains, and the energies leave out what it takes to part those.", "molecules": ["AlEt₃, triethylaluminium", "C₂H₆, ethane"], "structure_from": "r²SCAN+rVV10 in our DFT code relaxed it, after a search with a learned potential. In that functional the step's energy is -0.91 eV, where a negative one is downhill. That doesn't show that the step occurs, and the product may have lower forms.", "series": ["Core levels after a step on several surfaces: AlEt₃ monomer binds at X–H and loses Et as C₂H₆, changing the surface", "Core levels after a step on Si(100)-(2×1), with one H on each dimer atom: MEt₃ binds at Si–H and loses Et as C₂H₆, changing the central atom M", "Core levels after a step on Si(100)-(2×1), with one H on each dimer atom: AlL₃ binds at Si–H and loses L as HL, changing the ligand L"], "slab": "The slab was cut from the bulk crystal, with 7 atomic layers and an H-capped back. The lowest 2 layers and their H are held. Here its cell has 56 Si, 33 H, Al and 4 C in all, on 1.18 nm², which makes 0.85 of the added species per nm². This is the flat monohydride, whereas a wafer that was last cleaned in HF is rougher and richer in H.", "definition": "A binding energy is the energy that takes one electron out of that atom's core shell, with the other electrons relaxed and the nuclei held, as in the main line of an X-ray photoelectron spectrum (XPS). It counts from the clean face's vacuum level, with the substrate's own lines held where they are on the clean face, as spectra are aligned in practice. A measured spectrum counts from the sample's Fermi level, and so lies several eV lower, so it's the distances between the lines here, the substrate's included, that compare with one. A shift is this line less the other, so that a positive one is a higher binding energy. Its initial-state part is the change in the depth of the shell's Kohn–Sham level without a hole, and its final-state part is the rest, which is negative where the hole is better screened. Satellites, multiplets and vibrations are left out.", "method": "Plane-wave PAW DFT in VASP 6.6.1, in r²SCAN, HSE06 and PBEsol, all on that one structure, with a cutoff of 450 eV, real-space projectors, Gaussian smearing of 0.05 eV, a shifted 2×2 mesh, and the Coulomb kernel cut off across the vacuum. The PAW files are Si_GW, H, Al_GW and C. Each energy is the difference of two self-consistent total energies, with and without the hole (ΔSCF). The hole is spherical and has no spin, and the rest of the core is frozen. The runs have no spin. The electron leaves the slab. Our own classical correction turns the thin slab, with a hole in every cell, into a thick solid with one hole. It treats the hole as a charge in a layered dielectric (after Komsa and Pasquarello, Phys. Rev. Lett. 110, 095505, 2013), whose permittivity is the slab's own answer to a field in r²SCAN. With a hole the bands' fillings are held, with few or no empty bands, so VASP's warnings of too few bands and of their order are expected. The energy is minimised until a step gains under 3 meV, or for at most 16 steps (twice, if those still gain over 30), in PBEsol from the ground state's orbitals, and then in each other functional from the last one's. That aims at the state which grows out of the ground state, though where the hole pulls an empty level down, electrons can drift into it. HSE06 took one point of that mesh, plus r²SCAN's change from there to the whole mesh. Charges are Bader's, from critic2, and count the hole's own. They're only a rough guide to a shift, since a hole makes its atom's basin swell, and the border between two atoms of one element moves easily. So a species' gain of Bader electrons overstates what the hole draws from the slab, most of all where its atom is bonded to the surface. A bond here is a distance within about 0.4 Å of the sum of two covalent radii. For H that is 0.3 Å, so a line's fragment may be named without an H that bridges to the surface.", "scale": "The calculation gives only differences, so each functional is made to match one measured line of each element, which no shift depends on: Al 2p3/2 at 72.7 eV from the Fermi level in aluminium (as given by Preobrajenski et al., 2021), with HSE06 made to match r²SCAN on AlCl3 gas instead; C 1s at 290.84 eV in CH4 gas (as given by Wang and Chong, 2025); Si 2p3/2 at 107.1 eV in SiH4 gas (our estimate from the 107.3 eV that Ozaki et al., 2016 give for Si 2p, which we take for the doublet's centre). ", "known_errors": "Our lab check was on bare and ended faces of Si, Ge, diamond and SiC, small organic molecules on Si and Ge, and bare III–V faces. r²SCAN missed 31 measured shifts between two lines of one element in one sample by 0.12 eV on average, or 25% of their mean size (HSE06 by 0.12 eV and PBEsol by 0.14 eV), and by 0.6 at most, and had the right sign in 24 of the 25 of 0.2 eV or more. It missed 6 distances between lines of unlike elements by 0.17 eV on average, or 0.06% (HSE06 by 0.16 eV and PBEsol by 0.24 eV), and by 0.3 at most. In a change of those from one species or surface to another it missed by 0.23 eV, or 25% of the changes' mean size. That met our own marks. It had no case like this one, with such a species on this sort of substrate, so these values' errors may be larger. The scale of Al is set in a metallic crystal, and carries over to other materials less well. On such scales r²SCAN's binding energies of gases were off from measurements by -0.1 to +0.1 eV for Sn, -1.2 to -0.3 eV for Ti, -1.1 to -0.3 eV for Cr, +0.3 to +0.4 eV for Fe and +0.2 to +0.9 eV for Co (at most 0.3%), and no other element was tested. A distance between such a line and another element's has that error too, and shifts between like compounds should be surer. On the molecules by which we chose the PAW files, r²SCAN's shifts differed on average from those of all-electron PySCF, whose whole core relaxes, by 0.15 eV for Al (6%; 6 molecules; 0.09 eV in the final-state part alone), 0.05 eV for C (1%; 10 molecules; 0.03 eV in the final-state part alone) and 0.18 eV for Si (7%; 6 molecules; 0.11 eV in the final-state part alone). In tests on a few insulators and semiconductors, a line moved by 0.03 eV on average and 0.16 at most with the holes twice as far apart, at the same coverage (21 holes, in PBEsol); by 0.03 eV on average and 0.10 at most with a thicker slab (9 holes, in PBEsol); by 0.01 eV on average and 0.08 at most with a finer k-mesh (15 holes, in PBEsol); by 0.03 eV on average and 0.13 at most with a cutoff of 600 eV and exact projectors (9 holes, in r²SCAN). No shift of a surface species from a free molecule was checked against measurements, and such a one also has the error of the face's vacuum level. The lines are for this coverage, and include the field of the species in the other cells. In three PBEsol tests outside metals, a quarter of the coverage moved a line by 0.14 to 0.37 eV, or 14 to 27% of the species' change to the vacuum level. A line also depends on its structure: bonds 0.02 Å shorter moved one molecule's Hf 4f by 0.22 eV.", "substrate": {"about": "Its own lines are of a hole on one atom near the clean slab's middle, which is only 4 Å under its outermost atoms, moved by their initial-state shifts to the mean of that element's atoms there.", "binding_energy_eV": {"Si 2p3/2": {"r²SCAN": 103.85, "HSE06": 103.91, "PBEsol": 103.99}}, "standard_deviation_of_those_atoms'_levels_in_r²SCAN_eV": {"Si": 0.17}, "electronic_permittivity_in_the_slab's_middle_in_r²SCAN": 11.3, "change_of_the_vacuum_level_from_the_clean_face's_in_r²SCAN_eV": -0.28}, "lines": [{"line": "Al 2p3/2", "atom": "Al1", "which_is": "Al in C4H10Al, bonded to 2 C, and to Si of the surface", "atoms_like_it_with_itself": 1, "bond_lengths_ang": {"C": [1.96, 1.96], "surface Si": [2.46]}, "height_over_the_clean_face's_outermost_heavy_atom_ang": 2.3, "binding_energy_eV": {"r²SCAN": 77.86, "HSE06": 77.88, "PBEsol": 77.81}, "shifts": [{"from": "free AlEt3's Al bonded to 3 C", "eV": {"r²SCAN": -1.05, "HSE06": -1.0, "PBEsol": -1.06}, "initial-state_part_in_r²SCAN_eV": 1.02, "final-state_part_in_r²SCAN_eV": -2.07}], "in_r²SCAN": {"bader_charge_without_and_with_the_hole_e": [2.1, 1.36], "species'_gain_of_bader_electrons_with_the_hole": 1.15, "correction_for_the_hole's_images_already_included_eV": 2.81}}, {"line": "C 1s", "atom": "C2", "which_is": "C in C4H10Al, bonded to 2 H, C and Al", "atoms_like_it_with_itself": 2, "bond_lengths_ang": {"H": [1.1, 1.1], "C": [1.53], "Al": [1.96]}, "height_over_the_clean_face's_outermost_heavy_atom_ang": 2.6, "binding_energy_eV": {"r²SCAN": 288.32, "HSE06": 288.36, "PBEsol": 288.41}, "shifts": [{"from": "free AlEt3's C bonded to 2 H, C and Al", "eV": {"r²SCAN": -1.04, "HSE06": -1.04, "PBEsol": -1.07}, "initial-state_part_in_r²SCAN_eV": 0.52, "final-state_part_in_r²SCAN_eV": -1.56}], "in_r²SCAN": {"bader_charge_without_and_with_the_hole_e": [-0.67, -1.36], "species'_gain_of_bader_electrons_with_the_hole": 0.21, "correction_for_the_hole's_images_already_included_eV": 2.98}}, {"line": "C 1s", "atom": "C3", "which_is": "C in C4H10Al, bonded to 3 H and C", "atoms_like_it_with_itself": 2, "bond_lengths_ang": {"H": [1.09, 1.09, 1.09], "C": [1.53]}, "height_over_the_clean_face's_outermost_heavy_atom_ang": 3.8, "binding_energy_eV": {"r²SCAN": 289.49, "HSE06": 289.5, "PBEsol": 289.49}, "shifts": [{"from": "free AlEt3's C bonded to 3 H and C", "eV": {"r²SCAN": -0.86, "HSE06": -0.86, "PBEsol": -0.88}, "initial-state_part_in_r²SCAN_eV": 0.41, "final-state_part_in_r²SCAN_eV": -1.27}], "in_r²SCAN": {"bader_charge_without_and_with_the_hole_e": [-0.01, -1.1], "species'_gain_of_bader_electrons_with_the_hole": 0.15, "correction_for_the_hole's_images_already_included_eV": 3.22}}, {"line": "Si 2p3/2", "atom": "Si4", "which_is": "surface Si bonded to 3 Si, and to Al of the species", "atoms_like_it_with_itself": 1, "bond_lengths_ang": {"Si": [2.36, 2.37, 2.42], "species Al": [2.46]}, "height_over_the_clean_face's_outermost_heavy_atom_ang": 0.1, "binding_energy_eV": {"r²SCAN": 103.65, "HSE06": 103.73, "PBEsol": 103.81}, "shifts": [{"from": "the substrate's own line", "eV": {"r²SCAN": -0.2, "HSE06": -0.18, "PBEsol": -0.18}, "initial-state_part_in_r²SCAN_eV": -0.29, "final-state_part_in_r²SCAN_eV": 0.09}], "in_r²SCAN": {"bader_charge_without_and_with_the_hole_e": [-0.44, -1.55], "correction_for_the_hole's_images_already_included_eV": 2.52}}], "agreement_of_the_functionals": {"shifts_whose_sign_they_agree_on": 4, "shifts_whose_sign_they_disagree_on": 0, "their_mean_span": "0.04 eV, or 5% of the shifts' mean size"}, "clean_face's_top_atoms'_binding_energies_in_r²SCAN_eV": ["Si bonded to H and 3 Si, 0.0 Å deep: 104.12", "Si bonded to 4 Si, 1.2 Å deep: 103.87"], "structure": {"about": "In Å, with z along the outward normal. The atoms with lines are numbered, and the rest of the species and the slab's nearest atoms follow.", "cell_ang": [[10.872, 0.0, 0.0], [0.0, 10.872, 0.0], [0.0, 0.0, 24.0]], "atoms": ["Al1 0.00 0.00 0.00", "C2 -1.93 -0.08 0.36", "C3 -2.44 0.77 1.52", "Si4 0.79 -0.71 -2.22", "H -2.29 1.84 1.34", "H -3.52 0.63 1.69", "H -1.93 0.53 2.45", "H -2.15 -1.14 0.55", "H -2.48 0.14 -0.57", "C 2.70 -0.06 1.21", "C 1.32 0.59 1.33", "H 2.66 -1.13 1.41", "H 3.12 0.06 0.21", "H 3.42 0.38 1.91", "H 1.41 1.68 1.22", "H 0.91 0.44 2.34", "Si -0.95 -1.64 -3.51", "Si 1.74 1.05 -3.49", "H 8.35 2.67 -0.89", "Si 2.51 -2.41 -2.28", "H -2.27 -3.07 -0.90", "H 3.16 2.40 -0.90", "H 5.62 -0.07 -0.88", "H 2.91 -2.82 -0.90", "Si 3.53 2.00 -2.29", "Si 5.24 0.30 -2.28", "Si 7.96 3.02 -2.29", "Si 7.04 1.22 -3.50"]}, "run_times": ["the ground state of a slab in VASP, in PBEsol and then r²SCAN, with its answer to a field (94 atoms): 746 s on 16 vCPUs (AMD EPYC).", "the ground state of a slab in VASP, in PBEsol and then r²SCAN and then HSE06 (94 atoms): 608 s on 16 vCPUs (AMD EPYC).", "a core hole of a slab in VASP, in PBEsol and then r²SCAN, 4 runs (94 atoms): 192 to 234 s each on 16 vCPUs (AMD EPYC, Intel Xeon).", "a core hole of a slab in VASP, in PBEsol and then r²SCAN and then HSE06, 4 runs (94 atoms): 303 to 632 s each on 16 vCPUs (AMD EPYC, Intel Xeon)."]}